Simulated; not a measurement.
{"formula": "Cu2WO4", "space_group": "P-1", "property": "point defect", "of": {"defect": "C on O's site", "site": ["O", "2i", 0.1341, 0.6645, 0.6025]}, "method": {"name": "HSE06 supercell at one k-point, with the atoms held where r²SCAN left them after a search in PBEsol, and corrected for its size", "program": "VASP 6.6.1, with our DFT code for the band gap and the permittivities, and pydefect 0.10.1 for the correction", "known_error": "Only two deep acceptors' levels were checked, which were 0.06 and 0.13 eV deeper than measured."}, "notes": ["Only the nearest neighbours are listed, so longer bonds may be left out.", "The remaining notes are on the crystal's structure and ground state.", "r²SCAN binds monovalent Cu in oxides too weakly against divalent Cu and the metal, by about 0.1 eV for each Cu atom in our test against measurement. So it makes Cu₂O unstable against CuO and Cu, though the real one is stable.", "r²SCAN puts Cu's and Ag's filled d levels too high, so such a compound's gap is typically 0.8 to 1.5 eV too narrow, and can close."], "caution": "Some of these results are doubtful; see the notes after them.", "values": {"host_band_gap_eV": 2.34, "stable_charges": [1, 0, -1, -2], "transition_levels": [{"charges": "+1/0", "above_valence_band_eV": 0.34, "below_conduction_band_eV": 2.0}, {"charges": "0/-1", "above_valence_band_eV": 0.56, "below_conduction_band_eV": 1.78}, {"charges": "-1/-2", "above_valence_band_eV": 1.67, "below_conduction_band_eV": 0.66}]}, "structure": {"cell": {"a": 5.861, "b": 7.89, "c": 8.142, "alpha": 110.19, "beta": 95.1, "gamma": 93}, "sites": [["Cu", "1a", 0, 0, 0], ["Cu", "1b", 0, 0, 0.5], ["Cu", "2i", 0.1283, 0.3617, 0.0481], ["Cu", "2i", 0.143, 0.2423, 0.3368], ["Cu", "2i", 0.2193, 0.7041, 0.4013], ["W", "2i", 0.3475, 0.638, 0.7747], ["W", "2i", 0.4913, 0.072, 0.8201], ["O", "2i", 0.1341, 0.6645, 0.6025], ["O", "2i", 0.1389, 0.5415, 0.8754], ["O", "2i", 0.2493, 0.0652, 0.6696], ["O", "2i", 0.2801, 0.8215, 0.2472], ["O", "2i", 0.2921, 0.9226, 0.9488], ["O", "2i", 0.4196, 0.2871, 0.0086], ["O", "2i", 0.4342, 0.1735, 0.2867], ["O", "2i", 0.489, 0.4536, 0.658]], "relaxed_in": "r²SCAN", "starting_structure": "a calculated one from the Materials Project"}, "ground_state": {"method": "r²SCAN", "program": "our DFT code", "energy_above_hull_meV_per_atom": 54, "magnetic_order": "none"}, "notes_on_the_results": {"notes": ["Charges from +2 to −2 were calculated, in a supercell of 84 atoms whose images lie 10.1 Å apart. There, at one mean-value k-point, away from Γ, VASP relaxed 16 defect structures with PBEsol, and then, with r²SCAN, the best at each charge that the defect held. A relaxation stops, often at its first step in the second functional, once it is predicted to gain under 4 meV more in the first or 8 meV in the second, and that gain is counted. One that runs out of steps may have up to 50 meV left. The size correction (after Kumagai and Oba) uses a static permittivity of 10.8 to 12.5 by axis. Of three sites it is on the one that is lowest at a charge of −2, by 0.30 and 0.45 eV in PBEsol. Its other charges were started only there, and on another site its levels may differ. Of the eight sites that O has, only three were calculated.", "VASP then ran HSE06 on five of the defect's structures and on the perfect cell, with the atoms held. Those are the states that were stable in r²SCAN or might become so, and the hybrid hasn't tested any other charge. The valence-band top is the perfect cell's highest level, moved by r²SCAN's step from its k-point to the true top, and the gap of 2.3 eV is HSE06's by our DFT code. These values leave out spin–orbit coupling, which narrows the ground state's gap by 0.05 eV.", "As the Fermi level rises through the gap, the defect's charge goes from +1 to 0, then −1, then −2. (+1/0) lies 0.34 eV above the valence-band top and 2.00 eV below the conduction-band bottom. (0/−1) lies 0.56 eV above the valence-band top and 1.78 eV below the conduction-band bottom. (−1/−2) lies 1.67 eV above the valence-band top and 0.66 eV below the conduction-band bottom.", "Counting from the valence-band top, the study from r²SCAN's energies, in the same gap, has (+1/0) at 0.70 eV; (0/−1) at 0.93 eV; (−1/−2) at 1.74 eV.", "At a charge of −2, it has 3 Cu at 1.86 to 2.01 Å and 1 W at 1.89 Å, where O had 2 Cu at 1.86 Å and 1 W at 1.87 Å, and lies 0.4 Å off the site, and one Cu atom has moved 1.0 Å towards the defect's site. At a charge of −1, with one unpaired electron and 36% of the atoms' spin on one Cu, it has 3 Cu at 1.87 to 2.02 Å and 1 W at 1.93 Å, where O had 2 Cu at 1.86 Å and 1 W at 1.87 Å, and lies 0.4 Å off the site, and 2 Cu atoms have moved 0.9 to 1.1 Å towards the defect's site. At a charge of 0, it has 3 Cu at 1.84 to 2.05 Å and 1 W at 2.01 Å, where O had 2 Cu at 1.86 Å and 1 W at 1.87 Å, and one Cu atom has moved 1.2 Å towards the defect's site. At a charge of +1, with one unpaired electron and 66% of the atoms' spin on three Cu and one C, it has 3 Cu at 1.83 to 2.07 Å and 1 W at 2.05 Å, where O had 2 Cu at 1.86 Å and 1 W at 1.87 Å, and one Cu atom has moved 1.2 Å towards the defect's site.", "At a charge of −2, HSE06 leaves a force of 1.1 eV/Å, net of any in the perfect cell, on an atom, so that state might gain up to some tenths of an eV by relaxing.", "The charge 0 is stable by only 0.11 eV, which is within this method's error, so it may not be stable at all.", "The remaining notes are on the crystal's structure and ground state.", "Learned potentials relaxed some other structures of this formula and put them higher, and DFT didn't calculate them, so one may still be lower."]}, "run_times": {"this_property": ["Our DFT code, r²SCAN single point (28 atoms, 36 k-points): 11 s on 16 vCPUs (AMD EPYC).", "Our DFT code, HSE06 single point with band energies (28 atoms, 48 k-points, bands at 4 k-points): 4.4 min on 32 vCPUs (AMD EPYC).", "Our DFT code, r²SCAN single point with band energies (28 atoms, 60 k-points, bands at 4 k-points): 11 s on 16 vCPUs (AMD EPYC).", "Our DFT code, r²SCAN DFPT Γ-point phonons, permittivity and Born charges with their ground state (28 atoms, 72 k-points, further k-points of its own for the field's response): 3.0 min on 16 vCPUs (AMD EPYC).", "pydefect, finite-size charge corrections, 25 runs: 2 to 6 s each on 4 vCPUs, summing to 72 s.", "Its runs, timed or not, include those on the perfect crystal, and the semilocal search for the defect's structures."]}}